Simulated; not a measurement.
{"formula": "FeRuPt6", "space_group": "C2/m", "property": "orbital make-up of the electronic states", "method": {"name": "r²SCAN, with Löwdin's projections of the states", "program": "our DFT code", "known_error": "In our tests on 61 crystals, our DFT code and VASP agreed within 0.05 eV on a centre and 1 point on a share nine times in ten, but another choice of orbitals often changes a share by 10 to 60% of itself, and typically moves a centre by 0.1 eV, or by 0.3 for an early metal's d and 0.7 for a metal's p."}, "notes": ["Our DFT code projects the states on free atoms' orbitals, made orthogonal by Löwdin's method, and our own script averages over energy, so counts and shares are approximate.", "A shell's centre is the mean energy of the middle 80% of its filled states, over all its element's atoms, and its marks are the means around their 10% and 90% points. Its count includes its share of the bonds, so a formally empty shell has one too.", "Energies are from the Fermi level, and states are counted down to −12 eV. A shell may have gaps between its marks, so its centre is a mean and needn't be a level. Weight in a distant band can pull a mark far out, and the centre too.", "Densities of states are of both spins, and are converged to about 5%, except beside narrow peaks and in dips. Those at the Fermi level are averaged over about 0.1 eV, so beside a steep edge they take in its tail.", "The rest of the states lies in shells that aren't named, such as most elements' outer s, or in no orbital, as between the atoms. Most metals' empty p shells aren't projected on, so their neighbours' counts and shares take in part of that weight.", "These states are calculated without spin–orbit coupling, which would split Pt 5d.", "The remaining notes are on the crystal's structure and ground state.", "r²SCAN puts the magnetic metals Cr, Fe and Co too low in energy beside many of their compounds, so one that has been made can seem unstable, most of all where that element is among its competing phases.", "The magnetic orders were compared without spin–orbit coupling, which is strong on Ru, and can change which is lowest.", "r²SCAN can give a metal moments that are too large, or that the real one lacks, and can choose the wrong order."], "values": {"filled_shells": {"Fe 3d": {"electrons_per_atom": 6.4, "centre_eV": -3.96, "lower_mark_eV": -6.0, "upper_mark_eV": -1.2}, "Ru 4d": {"electrons_per_atom": 7.1, "centre_eV": -2.94, "lower_mark_eV": -6.1, "upper_mark_eV": -0.6}, "Pt 5d": {"electrons_per_atom": 8.9, "centre_eV": -3.63, "lower_mark_eV": -6.2, "upper_mark_eV": -0.9}}, "states_at_the_fermi_level_per_eV_per_atom": 0.81, "mean_states_per_eV_per_atom_in_ranges_from_the_fermi_level": {"−1.5 to 0 eV": 1.07, "−0.3 to 0 eV": 1.05, "0 to 0.3 eV": 0.78, "0 to 1.5 eV": 0.85}, "shares_at_the_fermi_level_percent": {"Pt 5d": 69, "Ru 4d": 16, "Fe 3d": 7, "the rest": 8}, "states_at_the_fermi_level_per_eV_per_atom_of_its_element": {"Fe 3d": 0.43, "Ru 4d": 1.06, "Pt 5d": 0.74}}, "structure": {"cell": {"a": 8.76, "b": 3.895, "c": 7.747, "beta": 116.26}, "sites": [["Fe", "2a", 0, 0, 0], ["Ru", "2c", 0, 0, 0.5], ["Pt", "4i", 0.2486, 0, 0.3734], ["Pt", "4i", 0.2467, 0, 0.8742], ["Pt", "4i", 0.4998, 0, 0.7546]], "relaxed_in": "r²SCAN", "starting_structure": "a calculated one from the Alexandria database"}, "ground_state": {"method": "r²SCAN", "program": "our DFT code", "energy_above_hull_meV_per_atom": 63, "magnetic_order": "antiferromagnetic"}, "notes_on_the_results": {"notes": ["Within 1.5 eV of the Fermi level the density of states, per eV and atom and averaged over about 0.1 eV, is highest (1.23) at −0.40 eV. Within 1.5 eV of the Fermi level it is lowest (0.37) at the upper end of that range."]}, "run_times": {"this_property": ["Our DFT code, r²SCAN single point with density of states (16 atoms, 200 k-points, 1,500-point k-mesh for the density of states, spin-polarised): 3.2 min on 16 vCPUs (AMD EPYC)."]}}